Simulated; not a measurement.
{"formula": "Sr2MgIrO6", "space_group": "Fm-3m", "property": "lattice thermal conductivity", "of": {"temperature_K": 300}, "method": {"name": "harmonic phonons by finite displacements in r²SCAN", "program": "Our DFT code for the forces and phonopy 4.13 for the interpolation, with our own scripts for the force constants and sums", "known_error": "In our tests of r²SCAN, 11 of 136 crystals with a measured structure had an imaginary mode, and in 7 crystals whose lowest mode was at 20i to 73i cm⁻¹, VASP's lay within 9 cm⁻¹ of it."}, "notes": ["Its magnetic state has less symmetry than its space group, as has any distortion that comes with it, which can split modes, and where it makes two kinds of one named point, the softer is listed.", "The values leave out spin–orbit coupling.", "The remaining notes are on the crystal's structure and ground state.", "The magnetic orders were compared without spin–orbit coupling, which is strong on Ir, and can change which is lowest.", "r²SCAN can choose the wrong magnetic order, or give one to a crystal that really has none."], "caution": "Some of these results are doubtful; see the notes after them.", "structure": {"cell": {"a": 7.882}, "sites": [["Sr", "8c", 0.25, 0.25, 0.25], ["Mg", "4a", 0, 0, 0], ["Ir", "4b", 0.5, 0.5, 0.5], ["O", "24e", 0.2569, 0, 0]], "relaxed_in": "r²SCAN", "starting_structure": "a calculated one from the Materials Project"}, "values": {"conductivity_W_per_m_K": null}, "ground_state": {"method": "r²SCAN", "program": "our DFT code", "energy_above_hull_meV_per_atom": 0, "magnetic_order": "antiferromagnetic"}, "notes_on_the_results": {"notes": ["No conductivity was calculated, since the Boltzmann equation needs every phonon to be real.", "With so small a gap the electrons are smeared by 0.15 eV, as a metal's are, which can put some of them across it.", "There are imaginary modes at 3 of the 4 wavevectors that were calculated. The lowest calculated mode is 105i cm⁻¹ at Γ. It has 100% of its kinetic energy on O. O moves furthest. So the crystal would distort at 0 K, unless zero-point motion prevents it. Heat can make such a structure stable, which harmonic phonons can't show.", "The remaining notes are on the crystal's structure and ground state.", "Without a U, the gap in r²SCAN of a compound with moments on an open d shell can be several times too narrow."]}, "run_times": {"this_property": ["Our DFT code, r²SCAN single point, 30 runs (spin-polarised): from 16 s (20 atoms, 256 k-points) to 2.2 min (40 atoms, 128 k-points) on 16 vCPUs (AMD EPYC), summing to 29 min.", "phonopy, phonon spectrum and thermal properties from given force constants (10 atoms): 3 s on 4 vCPUs (AMD EPYC).", "phonopy, phonon density of states from given force constants (10 atoms): 1 s on 4 vCPUs (Intel Xeon).", "Together these used 7.8 vCPU-hours."]}}